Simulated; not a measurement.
{"formula": "ZnO", "space_group": "P6_3mc", "property": "point defect", "of": {"defect": "O vacancy"}, "method": {"name": "DD-RSH-CAM supercell at one k-point, with the atoms relaxed from where r²SCAN left them after a search in PBEsol, and corrected for its size, with r²SCAN's changes of energy in a larger supercell of 140 atoms", "program": "VASP 6.6.1, with our DFT code for the band gap and the permittivities, and pydefect 0.10.1 for the correction", "known_error": "Seven anion vacancies' levels were 0.2 eV from measured ones on average; those tests had no larger supercell and no relaxation in the hybrid."}, "notes": ["Charges from +2 to 0 were calculated, in a supercell of 72 atoms whose images lie 9.7 Å apart. There, at one mean-value k-point, away from Γ, VASP relaxed seven defect structures with PBEsol, and then, with r²SCAN, the best at each charge that the defect held. A relaxation stops, often at its first step in the second functional, once it is predicted to gain under 4 meV more in the first or 8 meV in the second, and that gain is counted. One that runs out of steps may have up to 50 meV left. The size correction (after Kumagai and Oba) uses a static permittivity of 8.8 to 9.7 by axis.", "VASP then relaxed the perfect cell and three of the defect's structures in DD-RSH-CAM, on the same lattice. The perfect cell's atoms moved by up to 0.01 Å, which gained 0.01 eV, and the defect's structures were given the same moves beforehand. The valence-band top is the perfect cell's highest level, moved by r²SCAN's step from its k-point to the true top, and the gap of 3.9 eV is DD-RSH-CAM's by our DFT code. DD-RSH-CAM's share of exact exchange falls from 100% at short range to 23% at long range, which is the inverse of the crystal's electronic permittivity, and is half way between at 0.3 Å.", "In our tests on nine oxides of Zn, Cd or main-group metals, DD-RSH-CAM's gap was always wider than the measured one, by 0.7 eV on average. So this gap may be too wide, and levels may lie nearer one edge or both than is given.", "The remaining notes are on the crystal's structure and ground state.", "The gap of an oxide of Zn, Cd, In or tetravalent Sn in r²SCAN is often half the real one."], "caution": "Some of these results are doubtful; see the notes after them.", "values": {"host_band_gap_eV": 3.92, "stable_charges": [2, 0], "further_charges_may_be_stable": true, "transition_levels": [{"charges": "+2/0", "above_valence_band_eV": 2.64, "below_conduction_band_eV": 1.28}]}, "structure": {"cell": {"a": 3.235, "c": 5.212}, "sites": [["Zn", "2b", "1/3", "2/3", 0], ["O", "2b", "1/3", "2/3", 0.3795]], "relaxed_in": "r²SCAN", "starting_structure": "a measured one from the Crystallography Open Database"}, "ground_state": {"method": "r²SCAN", "program": "our DFT code", "energy_above_hull_meV_per_atom": 0, "magnetic_order": "none"}, "notes_on_the_results": {"notes": ["With r²SCAN, VASP also relaxed the states that are stable or nearly so in a larger supercell, of 140 atoms whose images lie 12.4 Å apart, and corrected them likewise. That changed their energies by −0.09 eV at +2, +0.02 eV at +1 and +0.01 eV at 0. DD-RSH-CAM wasn't run in that cell, and its energies at those charges are given the same changes.", "As the Fermi level rises through the gap, the defect's charge goes from +2 to 0. (+2/0) lies 2.64 eV above the valence-band top and 1.28 eV below the conduction-band bottom. It takes more than one electron at once (negative U), and there the charge +1 lies 0.16 eV higher. No negative state was found to be stable in the gap.", "Counting from the valence-band top, the study from r²SCAN's energies, in HSE06's gap of 2.5 eV, has (+2/0) at 1.50 eV. That puts (+2/0) 1.03 eV below HSE06's conduction-band bottom.", "At a charge of +2, its 4 nearest Zn (at first 1.97 Å away) move about 0.45 Å outwards. At a charge of 0, its 4 nearest Zn (at first 1.97 Å away) move about 0.1 Å inwards.", "The defect's own relaxation in DD-RSH-CAM gained 0.03 eV at +2, 0.04 eV at +1 and 0.12 eV at 0.", "The following capture's numbers are only for information, and aren't settled, since one of its two states isn't counted as stable. At a charge of 0 the defect can capture a hole from the valence-band top, which frees 2.49 eV. The atoms then move, by 4.6 amu^½ Å in mass-weighted distance, and give 1.10 eV to phonons, so the emission peaks at 1.39 eV. Of that relaxation, 0.26 eV is the correction for the cell's size, mostly for the ions' polarisation beyond it. The motion and its forces are only those within the cell. By the forces that set off that motion, the phonons' mean energy is 38 meV, and so the Huang–Rhys factor is 29. That makes the band 0.48 eV wide at half its height in the cold, and 0.61 eV at 300 K. The two states' parabolas cross 0.44 eV up, which is the classical barrier to capture without light. Any error in DD-RSH-CAM's gap passes into these energies. This capture is at the level (+1/0), 2.49 eV above the valence-band top and 1.44 eV below the conduction-band bottom. That isn't among the levels above, since the state at a charge of +1 misses being stable by 0.16 eV where it comes nearest. In that state, with one unpaired electron, its 4 nearest Zn (at first 1.97 Å away) move about 0.15 Å outwards.", "No run was made at a negative charge, since the search stops where PBEsol shows no level of the defect's own for more electrons, so such a state isn't ruled out."]}, "run_times": {"this_property": ["Our DFT code, r²SCAN DFPT permittivity and Born charges with their ground state (4 atoms, 600 k-points, 600-point k-mesh for the density and further k-points of its own for the field's response): 21 s on 4 vCPUs (Intel Xeon).", "Our DFT code, RPA@r²SCAN dielectric matrix at one q-point with its ground state (4 atoms, 18 k-points, 424 empty bands, 150 eV screening cutoff): 4 s on 4 vCPUs (Intel Xeon).", "Our DFT code, DD-RSH-CAM single point (4 atoms, 405 k-points): 11 s on 16 vCPUs (Intel Xeon).", "Our DFT code, DD-RSH-CAM's screened stand-in single point with band energies (4 atoms, 405 k-points, bands at 1 k-point): 10 s on 16 vCPUs (Intel Xeon).", "Our DFT code, r²SCAN single point (4 atoms, 245 k-points): 4 s on 4 vCPUs (Intel Xeon Platinum 8488C).", "Our DFT code, HSE06 single point with band energies (4 atoms, 405 k-points, bands at 1 k-point): 16 s on 16 vCPUs (AMD EPYC).", "Our DFT code, r²SCAN single point with band energies (4 atoms, 486 k-points, bands at 4 k-points): 6 s on 4 vCPUs (Intel Xeon Platinum 8488C).", "Our DFT code, r²SCAN DFPT Γ-point phonons, permittivity and Born charges with their ground state (4 atoms, 600 k-points, 600-point k-mesh for the density and further k-points of its own for the field's response): 44 s on 4 vCPUs (Intel Xeon).", "pydefect, finite-size charge corrections, 12 runs: 2 to 3 s each on 4 vCPUs, summing to 30 s.", "Its runs, timed or not, include those on the perfect crystal, and the semilocal search for the defect's structures."]}}